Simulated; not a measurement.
{"formula": "CeCrSbO6", "space_group": "P-31c", "property": "relaxed structure and formation energy", "method": {"name": "r²SCAN+U (U = 1 eV on Ce and 1 eV on Cr)", "program": "dft", "known_error": "On oxides and halides of Ce and uranium in our tests, it missed measured formation enthalpies by 0.04 eV per atom on average."}, "notes": ["A learned potential took the relaxation's first steps, and DFT finished it. No distortion of lower symmetry was looked for, except any that an order of spins or orbitals brings, so the crystal may be unstable against one.", "The values with spin–orbit coupling rest on a further run, with no atom moved and the spins started along c. All the others leave it out.", "The hull is built from a list of measured and predicted phases of these elements, in the same method. Most of those were relaxed by a learned potential and then loosely by DFT, which in a few left the potential's cell as it was.", "The energies of the metals with a U, and of O₂, F₂ and Cl₂, each have a shift that is fitted to measured formation enthalpies.", "The formation energy is relative to Ce's fitted energy, Cr's fitted energy, rhombohedral Sb and O₂'s fitted energy.", "Our list of phases has no other structure of this formula, so none was compared.", "Its gap is called direct or indirect in the zone of the magnetic cell, which is twice as large as the crystal's primitive cell and folds its bands.", "The formation energy isn't corrected for spin–orbit coupling.", "In our tests on oxides, the gap in r²SCAN with a U missed measured ones by 0.5 eV on average, and was about as often too wide as too narrow.", "r²SCAN+U can choose the wrong magnetic order, or give one to a crystal that really has none."], "structure": {"cell": {"a": 5.162, "c": 9.775}, "sites": [["Ce", "2b", 0, 0, 0], ["Cr", "2c", "1/3", "2/3", 0.25], ["Sb", "2d", "2/3", "1/3", 0.25], ["O", "12i", 0, 0.3572, 0.639]], "relaxed_in": "r²SCAN+U (U = 1 eV on Ce and 1 eV on Cr)", "before_relaxation": {"source": "a calculated one from the Alexandria database", "space_group": "P-31c", "cell": {"a": 5.233, "c": 9.827}, "sites": [["Ce", "2b", 0, 0, 0], ["Cr", "2c", "1/3", "2/3", 0.25], ["Sb", "2d", "2/3", "1/3", 0.25], ["O", "12i", 0.0013, 0.3558, 0.638]]}}, "values": {"formation_energy_eV_per_atom": -2.547, "energy_above_hull_meV_per_atom": 40, "band_gap_eV": 1.09, "gap_is_direct": true, "least_direct_gap_eV": 1.09, "density_g_per_cm3": 6.04, "volume_Å3_per_atom": 12.53, "magnetic_order": "antiferromagnetic", "kind_of_order_is_decided_in_this_method": true, "net_moment_μB_per_formula_unit": 0.0, "band_gap_with_spin_orbit_eV": 1.0, "dimensions_of_bonding": 3, "is_polar": false, "nearest_neighbours_Å": {"Cr–O": 1.99, "Sb–O": 1.99, "Ce–O": 2.29}, "neighbours": {"Ce": "6 O at 2.29 Å [CeO₆ octahedron]", "Cr": "6 O at 1.99 Å [CrO₆ octahedron, angles 83 to 93°]", "Sb": "6 O at 1.99 Å [SbO₆ octahedron, angles 83 to 93°]", "O": "1 Cr at 1.99 Å, 1 Sb at 1.99 Å (Cr–O–Sb 97°) and 1 Ce at 2.29 Å"}, "shortest_distances_of_other_pairs_Å": {"Cr–Sb": 2.98, "Ce–Cr": 3.85, "Ce–Sb": 3.85}, "lowest_mixture_of_other_formulas": [{"formula": "CrSbO4", "space_group": "I4_1md", "share_of_atoms": 0.667, "formation_energy_eV_per_atom": -1.996, "structure_is_by_analogy": true}, {"formula": "CeO2", "space_group": "Fm-3m", "share_of_atoms": 0.333, "formation_energy_eV_per_atom": -3.768, "structure_is_from": "the Materials Project"}], "energy_above_that_mixture_meV_per_atom": 40}, "notes_on_the_results": {"notes": ["Through its 6 O, Ce shares corners with 6 Cr and 6 Sb. Through its 6 O, Cr shares edges with 3 Sb, and corners with 6 Ce. Through its 6 O, Sb shares edges with 3 Cr, and corners with 6 Ce.", "The relaxed crystal is itself among the listed phases, one from Alexandria.", "Occupations of the f and d shells' natural orbitals, out of 1 for each spin, with U = 1 eV on Ce and 1 eV on Cr: Ce, majority 0.13, 0.11, 0.10, 0.05, 0.04, 0.02, 0.00 and minority 0.12, 0.10, 0.09, 0.04, 0.03, 0.02, 0.00; Cr, majority 0.97 × 3, 0.31 × 2 and minority 0.24 × 2, 0.09 × 2, 0.08."]}, "run_times": {"relaxation_and_ground_state": ["The learned potential PET-OMat, first guess at the structure, which DFT may not use (18 atoms): 12 s on 4 vCPUs (Intel Xeon).", "r²SCAN+U single point, 6 runs (spin-polarised): from 7 s (18 atoms, 48 k-points) to 1.8 min (36 atoms, 128 k-points) on 16 vCPUs, summing to 5.0 min.", "r²SCAN+U single point, 6 runs (18 atoms): from 19 s (48 k-points, light settings) to 1.9 min (96 k-points, spin-polarised, light settings) on 4 vCPUs (Intel Xeon), summing to 6.3 min.", "r²SCAN+U single point (18 atoms, 196 k-points, spin-polarised): 6 s on one H100 GPU.", "r²SCAN+U relaxation (18 atoms, 48 k-points, spin-polarised, 5 steps): 73 s on 4 vCPUs (Intel Xeon 6975P-C).", "r²SCAN+U single point with band energies, 2 runs (36 atoms, spin-polarised): 7 s (16 k-points, bands at 12 k-points) and 21 s (128 k-points, bands at 46 k-points) on one H100 GPU.", "r²SCAN+U single point with band energies (36 atoms, 128 k-points, bands at 32 k-points, spin-polarised): 2.4 min on 16 vCPUs (Intel Xeon).", "r²SCAN+U+SOC single point with band energies (36 atoms, 16 k-points, bands at 12 k-points): 3.5 min on 16 vCPUs (AMD EPYC).", "Together these used 3.4 vCPU-hours and 34 s of an H100."]}}